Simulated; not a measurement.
{"film": "amorphous InGaZnO₄", "defect": "one H in an oxygen vacancy", "method": "Plane-wave PAW DFT in VASP 6.6.1, with the potentials In_d, Ga_d_GW, Zn, O and H, at 450 eV, in a periodic amorphous cell of about 72 metal atoms, made self-consistent at the one k-point (¼, ¼, ¼). Each run begins with a rough one in PBEsol, which in a charged cell gives a BRMIX warning, as it starts from neutral atoms. Every run is a single point at a structure that r²SCAN relaxed in our DFT code, in a cell that a learned potential had quenched. A defect's structure is a minimum from a search about one site. It needn't be the lowest there, nor its charge the stable one. The cell has one defect for about 100 O, and a uniform background cancels any charge. Its O are matched to the perfect film's by the least movement, which also names any vacant site, and a distance from the defect is from the nearest of that site and its H. r²SCAN and LAK are meta-GGAs, and HSE06 is a screened hybrid. A quadrupole coupling, as NMR sees it, is C_Q = eQV_zz/h, where V_zz is the largest principal value in size of the electric field gradient at the nucleus, with the atoms at rest and no spin. η is that tensor's asymmetry, from 0 to 1, and near 1 the sign of C_Q means little. Q is 2.85783 for ²H, −25.58 for ¹⁷O, 772 for ¹¹⁵In, 107 for ⁷¹Ga and 122 for ⁶⁷Zn, in mb (Pyykkö, Mol. Phys. 116, 1328, 2018), the last good to 8%. The cores are frozen, so their polarisation is left out. The atoms described are any H, any hydroxyl's O, the nearest metal to any H on metal and, where electrons are trapped, the nearby metal or pair of metals whose spheres gain most s electrons in r²SCAN. Beside an H, those must also match the metals that hold the electrons in our DFT code. If that leaves no O or no metal, the most changed one is added, which is that within 4 Å whose 1s level the defect moves most, up or down. In, Ga and Zn count as bonded to O within 2.65, 2.35 and 2.5 Å, and to H within 2.45, 2.2 and 2.25, and H to O within 1.3.", "film's_making": "The film is modelled by 8 cubic, periodic and stoichiometric cells of 168 atoms, with no surface and no hydrogen of their own. A learned potential cooled each from a melt, at 10 K/ps from 1,900 to 700 K, at no pressure. r²SCAN relaxed the cells to zero pressure, though a cube keeps a shear stress of about 1 GPa, and aged them: it put a vacancy (neutral, and +2) or a proton at each O, or a hydride beside each metal atom, relaxed, undid that and relaxed again, and kept any form that was over 0.04 eV lower with no O–O or metal–metal bond. A wider search can still find lower ones. A sputtered or ALD film isn't made so, and its structure may differ.", "known_errors": "Against PySCF's r²SCAN with all electrons in 11 small molecules, the gradients at In, Ga and Zn were on average 10 to 12% too small with the usual potentials, and 2 to 4% with semicore ones, which free the next s and p shells. With either they were about 4% too small at O, and 3% too large at H. In four cells of amorphous InGaZnO₄, semicore potentials raised In's by 10%, Ga's by 9% and Zn's by 4%. No value here is corrected for that. In five defects' cells with the usual potentials, a cutoff of 600 eV or four k-points moved an element's in r²SCAN by under 1% on average. No larger cell was tried, and no second code has repeated a film.", "lab_check": "Against seven measured couplings of Zn, Ga and O in crystalline oxides and hydroxides, r²SCAN's median miss was 20%, which misses our bar of 15%, LAK's 20% and HSE06's 18%. r²SCAN's were 20 to 26% too small at three Ga, 43% at the one Zn, and up to 17% too large at three O. With semicore potentials, which we tried afterwards, its median miss was 18%. We found none at In or H, or in a film.", "series": "Quadrupole couplings: single H atoms in oxygen vacancies in amorphous InGaZnO₄", "cell": {"name": "cell 4, site 102", "atoms_with_no_defect": "In24 Ga24 Zn24 O96", "side_Å": 12.96, "film's_density_g/cm³": 5.84}, "charge": "+1", "hydrogen_is": "H on metal", "metals_about_the_vacant_site_in_the_perfect_film": "Ga2Zn2", "atoms_within_4_Å_of_the_defect_or_described_below,_by_their_numbers_in_this_cell,_xyz_in_Å": "the vacant site: -0.19 0.31 1.01; H 167: 0.00 0.00 0.00; Ga 24: 0.63 -1.19 0.89; O 124: -0.53 1.59 2.06; Zn 52: -0.11 1.81 0.19; Ga 30: 0.85 0.80 2.95; O 123: 1.91 -0.44 2.02; O 99: -0.46 -1.85 2.22; Zn 69: 0.19 -1.82 -1.81; Zn 49: -2.33 0.97 2.32; O 103: 0.03 0.01 -2.61; O 76: 1.58 -2.21 -0.33; O 72: -1.16 2.32 -1.34; O 89: -1.38 -2.46 -0.98; Ga 46: -1.74 1.04 -2.50; O 81: 1.48 2.89 -0.20; O 126: -3.44 1.46 0.88; O 155: -3.05 -0.04 -1.90; O 134: 2.05 2.12 3.25; Zn 68: -2.35 -2.26 2.49; O 115: -3.44 -0.70 2.39; O 85: 0.67 -0.10 4.59; Ga 43: 1.51 1.02 -3.25; O 127: -2.06 0.78 4.35", "nuclei": [{"nucleus": "²H of atom 167", "is": "an H on metal", "neighbours_(and_how_many_O_each_metal_has)": "Ga at 1.61 Å (3 O), Zn at 1.83 Å (3 O); nearest O at 2.61 and 2.66 Å", "C_Q_MHz": {"r²SCAN": 0.076, "LAK": 0.079, "HSE06": 0.078}, "η": {"r²SCAN": 0.23, "LAK": 0.24, "HSE06": 0.22}}, {"nucleus": "¹⁷O of atom 115", "is": "the most changed O within 4 Å", "neighbours_(and_how_many_O_each_metal_has)": "Zn at 1.90 Å (4 O), Zn at 2.01 Å (4 O), In at 2.09 Å (5 O), In at 2.12 Å (6 O)", "from_the_defect_Å": 3.67, "in_the_perfect_film": "Zn at 1.92 Å (4 O), Zn at 2.02 Å (4 O), In at 2.14 Å (5 O), In at 2.17 Å (6 O)", "moved_from_there_Å": 0.25, "in_the_perfect_film_in_r²SCAN": {"C_Q_MHz": 0.84, "η": 0.63}, "C_Q_MHz": {"r²SCAN": 1.07, "LAK": 0.96, "HSE06": 1.2}, "η": {"r²SCAN": 0.8, "LAK": 0.88, "HSE06": 0.84}}, {"nucleus": "⁷¹Ga of atom 24", "is": "the nearest metal to an H on metal", "neighbours": "O at 1.85, 1.85 and 1.86 Å; H at 1.61 Å; nearest metal Zn at 2.81 Å", "from_the_defect_Å": 1.61, "in_the_perfect_film": "O at 1.83, 1.84, 1.84 and 1.88 Å; nearest metal Ga at 2.77 Å", "moved_from_there_Å": 0.26, "in_the_perfect_film_in_r²SCAN": {"C_Q_MHz": 15.5, "η": 0.52}, "C_Q_MHz": {"r²SCAN": -11.0, "LAK": -11.0, "HSE06": -11.4}, "η": {"r²SCAN": 0.85, "LAK": 0.86, "HSE06": 0.83}}], "other_atoms_within_4_Å": {"columns": "the atom (and its neighbours), its distance from the defect in Å, C_Q in MHz in the perfect film in r²SCAN, the same here in r²SCAN, LAK and HSE06, and η here in r²SCAN", "rows": ["O 124 (GaZn2, was Ga2Zn) 1.70 3.15 3.93 3.68 4.03 0.71", "Zn 52 (3 O and 1 H, was 4 O) 1.72 19.1 30.0 30.2 30.3 0.70", "Ga 30 (4 O, was 5 O) 2.26 15.3 -9.2 -9.3 -9.8 1.00", "O 123 (Ga2Zn) 2.45 3.70 3.92 3.63 4.07 0.40", "O 99 (GaZn2) 2.49 4.12 4.27 4.08 4.39 0.77", "Zn 69 (4 O) 2.57 -19.4 -17.1 -17.3 -17.7 0.56", "Zn 49 (4 O) 2.60 -27.9 41.1 41.9 41.5 0.26", "O 103 (Ga2Zn2, was GaZn2) 2.61 3.31 3.69 3.52 3.72 0.69", "O 76 (InGaZn2) 2.74 -2.79 2.36 2.20 -2.48 0.97", "O 72 (InGaZn2) 2.92 -2.15 3.22 3.11 3.29 0.58", "O 89 (InZn2) 2.99 4.80 4.65 4.26 4.88 0.30", "Ga 46 (5 O, was 4 O) 3.22 26.3 29.8 30.2 30.8 0.31", "O 81 (GaZn2) 3.26 5.52 5.45 5.13 5.62 0.26", "O 126 (In2Zn) 3.45 4.57 4.36 3.80 4.66 0.66", "O 155 (In2Ga) 3.59 3.72 3.33 3.02 3.52 0.71", "O 134 (InGaZn) 3.65 4.71 4.90 4.50 5.10 0.47", "Zn 68 (4 O) 3.66 -18.4 20.5 20.9 20.8 0.48", "O 85 (Ga2Zn) 3.70 4.90 4.67 4.45 4.79 0.47", "Ga 43 (4 O) 3.72 22.3 -23.7 -23.7 -24.7 0.78", "O 127 (InGa2Zn) 3.86 2.96 3.69 3.54 3.78 0.58"]}, "run_times": ["r²SCAN ground state, with core levels and field gradients, in VASP, 2 runs (168 atoms): 476 to 1,881 s each on 16 vCPUs (Intel Xeon).", "LAK ground state, with core levels and field gradients, in VASP (168 atoms): 820 s on 16 vCPUs (Intel Xeon).", "HSE06 ground state, with core levels and field gradients, in VASP (168 atoms): 4,876 s on 16 vCPUs (AMD EPYC)."]}